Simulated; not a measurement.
{"formula": "BiReO4(OH)2", "space_group": "P1", "property": "band gap", "method": {"name": "HSE06, without phonons or spin–orbit coupling, but for the values that name the coupling", "program": "dft", "known_error": "In our tests on 25 oxides of early transition metals to which it gave 2 to 4 eV, HSE06 missed the measured gap, mostly an edge of absorption, by 0.4 eV on average, and was usually too wide."}, "notes": ["HSE06's band edges were sought on its k-mesh, at points where the ground state's bands lie at or near their edges, and where its own levels pointed to a narrower gap. So a place that symmetry doesn't fix is usually taken from those bands, and is only rough.", "The change that spin–orbit coupling makes to the gap is from HSE06 made self-consistent with it.", "Coordinates of k are in the reciprocal axes of the conventional cell."], "structure": {"cell": {"a": 5.257, "b": 4.945, "c": 5.926, "alpha": 61.72, "beta": 65.86, "gamma": 63.48}, "sites": [["Bi", "1a", 0, 0, 0], ["Re", "1a", 0.5044, 0.5018, 0.5104], ["O", "1a", 0.0731, 0.72, 0.7663], ["O", "1a", 0.2379, 0.5565, 0.2899], ["O", "1a", 0.3779, 0.1413, 0.7279], ["O", "1a", 0.4545, 0.91, 0.3003], ["O", "1a", 0.6559, 0.4817, 0.7338], ["O", "1a", 0.8179, 0.3141, 0.316], ["H", "1a", 0.2417, 0.3493, 0.3055], ["H", "1a", 0.898, 0.7685, 0.7178]], "relaxed_in": "r²SCAN", "starting_structure": "a calculated one from the Alexandria database"}, "values": {"band_gap_eV": 3.45, "gap_type": "indirect", "valence_top_at": "near k = (0.38, −0.12, 0.06)", "conduction_bottom_at": "zone-boundary point k = (0.5, 0, 0)", "least_direct_gap_eV": 3.48, "least_direct_gap_at": "near k = (0.43, −0.07, 0.06)", "band_gap_with_spin_orbit_eV": 3.12, "gap_type_with_spin_orbit": "indirect, but nearly direct", "least_direct_gap_with_spin_orbit_eV": 3.14}, "ground_state": {"method": "r²SCAN", "program": "dft", "energy_above_hull_meV_per_atom": 32, "band_gap_eV": 2.64, "band_gap_with_spin_orbit_eV": 2.37, "magnetic_order": "none"}, "notes_on_the_results": {"notes": ["At their nearest, the two edges' k-points lie 0.25 Å⁻¹ apart."]}, "run_times": {"this_property": ["HSE06 single point with band energies, 2 runs (10 atoms): 7 s (36 k-points, bands at 5 k-points) and 9 s (80 k-points, bands at 7 k-points) on 16 vCPUs (AMD EPYC).", "HSE06+SOC single point with band energies (10 atoms, 36 k-points, bands at 5 k-points): 65 s on 16 vCPUs (Intel Xeon).", "Together these used 22 vCPU-minutes."]}}